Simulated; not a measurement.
{"property": "core-level binding energies and their shifts (XPS)", "surface": "bare diamond(100), with symmetric dimers (2×1)", "species": "SiMe3Cl (chlorotrimethylsilane), after a reaction on the surface. It is split into C2H6ClSi (bonded to the surface's C) and CH3 (bonded to the surface's C). Within the adsorbate 1 Si–C bond opened.", "structure_from": "r²SCAN+rVV10 in our DFT code relaxed it, after a search with a learned potential. That search was for the whole adsorbate and met this product on the way, so other products may lie lower, and the barrier to it wasn't calculated. In that functional it lies at -3.28 eV from the clean slab and the free adsorbate.", "series": ["Core levels of the products of the adsorption of SiMe3Cl on the bare (100) faces of group IV, changing the crystal"], "slab": "The slab was cut from the bulk crystal, with 8 atomic layers and a back of H-ended dimers. The lowest 3 layers and their H are held. Here its cell has 131 C, 25 H, Si and Cl in all, on 1.01 nm², which makes 0.99 of the added species per nm².", "definition": "A binding energy is the energy that takes one electron out of that atom's core shell, with the other electrons relaxed and the nuclei held, as in the main line of an X-ray photoelectron spectrum (XPS). It counts from the clean face's vacuum level, with the substrate's own lines held where they are on the clean face, as spectra are aligned in practice. A measured spectrum counts from the sample's Fermi level, and so lies several eV lower, so it's the distances between the lines here, the substrate's included, that compare with one. A shift is this line less the other, so that a positive one is a higher binding energy. Its initial-state part is the change in the depth of the shell's Kohn–Sham level without a hole, and its final-state part is the rest, which is negative where the hole is better screened. Satellites, multiplets and vibrations are left out.", "method": "Plane-wave PAW DFT in VASP 6.6.1, in r²SCAN, HSE06 and PBEsol, all on that one structure, with a cutoff of 450 eV, real-space projectors, Gaussian smearing of 0.05 eV, a shifted 2×2 mesh, and the Coulomb kernel cut off across the vacuum. The PAW files are C, H, Si_GW and Cl_GW. Each energy is the difference of two self-consistent total energies, with and without the hole (ΔSCF). The hole is spherical and has no spin, and the rest of the core is frozen. The runs have no spin. The electron leaves the slab. Our own classical correction turns the thin slab, with a hole in every cell, into a thick solid with one hole. It treats the hole as a charge in a layered dielectric (after Komsa and Pasquarello, Phys. Rev. Lett. 110, 095505, 2013), whose permittivity is the slab's own answer to a field in r²SCAN. With a hole the bands' fillings are held, with few or no empty bands, so VASP's warnings of too few bands and of their order are expected. The energy is minimised until a step gains under 3 meV, or for at most 16 steps (twice, if those still gain over 30), in PBEsol from the ground state's orbitals, and then in each other functional from the last one's. That aims at the state which grows out of the ground state, though where the hole pulls an empty level down, electrons can drift into it. HSE06 took one point of that mesh, plus r²SCAN's change from there to the whole mesh. Charges are Bader's, from critic2, and count the hole's own. They're only a rough guide to a shift, since a hole makes its atom's basin swell, and the border between two atoms of one element moves easily. So a species' gain of Bader electrons overstates what the hole draws from the slab, most of all where its atom is bonded to the surface. A bond here is a distance within about 0.4 Å of the sum of two covalent radii. For H that is 0.3 Å, so a line's fragment may be named without an H that bridges to the surface.", "scale": "The calculation gives only differences, so each functional is made to match one measured line of each element, which no shift depends on: Si 2p3/2 at 107.1 eV in SiH4 gas (our estimate from the 107.3 eV that Ozaki et al., 2016 give for Si 2p, which we take for the doublet's centre); C 1s at 290.84 eV in CH4 gas (as given by Wang and Chong, 2025); Cl 2p3/2 at 207.39 eV in HCl gas (as given by Beach, 1985).", "known_errors": "Our lab check was on bare and ended faces of Si, Ge, diamond and SiC, small organic molecules on Si and Ge, and bare III–V faces. r²SCAN missed 31 measured shifts between two lines of one element in one sample by 0.12 eV on average, or 25% of their mean size (HSE06 by 0.12 eV and PBEsol by 0.14 eV), and by 0.6 at most, and had the right sign in 24 of the 25 of 0.2 eV or more. It missed 6 distances between lines of unlike elements by 0.17 eV on average, or 0.06% (HSE06 by 0.16 eV and PBEsol by 0.24 eV), and by 0.3 at most. In a change of those from one species or surface to another it missed by 0.23 eV, or 25% of the changes' mean size. That met our own marks. It had no case like this one, with such a species on this sort of substrate, so these values' errors may be larger. On the molecules by which we chose the PAW files, r²SCAN's shifts differed on average from those of all-electron PySCF, whose whole core relaxes, by 0.18 eV for Si (7%; 6 molecules; 0.11 eV in the final-state part alone), 0.05 eV for C (1%; 10 molecules; 0.03 eV in the final-state part alone) and 0.09 eV for Cl (3%; 7 molecules; 0.03 eV in the final-state part alone). In tests on a few insulators and semiconductors, a line moved by 0.03 eV on average and 0.16 at most with the holes twice as far apart, at the same coverage (21 holes, in PBEsol); by 0.03 eV on average and 0.10 at most with a thicker slab (9 holes, in PBEsol); by 0.01 eV on average and 0.08 at most with a finer k-mesh (15 holes, in PBEsol); by 0.03 eV on average and 0.13 at most with a cutoff of 600 eV and exact projectors (9 holes, in r²SCAN). No shift of a surface species from a free molecule was checked against measurements, and such a one also has the error of the face's vacuum level. The lines are for this coverage, and include the field of the species in the other cells. In three PBEsol tests outside metals, a quarter of the coverage moved a line by 0.14 to 0.37 eV, or 14 to 27% of the species' change to the vacuum level. A line also depends on its structure: bonds 0.02 Å shorter moved one molecule's Hf 4f by 0.22 eV.", "substrate": {"about": "Its own lines are of a hole on one atom near the clean slab's middle, which is only 3 Å under its outermost atoms, moved by their initial-state shifts to the mean of that element's atoms there.", "binding_energy_eV": {"C 1s": {"r²SCAN": 290.95, "HSE06": 291.0, "PBEsol": 291.06}}, "standard_deviation_of_those_atoms'_levels_in_r²SCAN_eV": {"C": 0.3}, "electronic_permittivity_in_the_slab's_middle_in_r²SCAN": 6.2, "change_of_the_vacuum_level_from_the_clean_face's_in_r²SCAN_eV": -0.74}, "lines": [{"line": "Si 2p3/2", "atom": "Si1", "which_is": "Si in C2H6ClSi, bonded to 2 C and Cl, and to C of the surface", "atoms_like_it_with_itself": 1, "bond_lengths_ang": {"C": [1.86, 1.87], "Cl": [2.09], "surface C": [1.96]}, "height_over_the_clean_face's_outermost_heavy_atom_ang": 2.0, "binding_energy_eV": {"r²SCAN": 106.68, "HSE06": 106.71, "PBEsol": 106.64}, "shifts": [{"from": "free SiMe3Cl's Si bonded to 3 C and Cl", "eV": {"r²SCAN": -0.24, "HSE06": -0.24, "PBEsol": -0.26}, "initial-state_part_in_r²SCAN_eV": 1.33, "final-state_part_in_r²SCAN_eV": -1.57}], "in_r²SCAN": {"bader_charge_without_and_with_the_hole_e": [2.74, 1.67], "species'_gain_of_bader_electrons_with_the_hole": 0.71, "correction_for_the_hole's_images_already_included_eV": 2.97}}, {"line": "C 1s", "atom": "C2", "which_is": "C in CH3, bonded to 3 H, and to C of the surface", "atoms_like_it_with_itself": 1, "bond_lengths_ang": {"H": [1.09, 1.09, 1.09], "surface C": [1.51]}, "height_over_the_clean_face's_outermost_heavy_atom_ang": 1.5, "binding_energy_eV": {"r²SCAN": 289.83, "HSE06": 289.83, "PBEsol": 289.82}, "shifts": [{"from": "the substrate's own line", "eV": {"r²SCAN": -1.12, "HSE06": -1.17, "PBEsol": -1.25}, "initial-state_part_in_r²SCAN_eV": -1.86, "final-state_part_in_r²SCAN_eV": 0.74}, {"from": "free SiMe3Cl's C bonded to 3 H and Si", "eV": {"r²SCAN": -0.32, "HSE06": -0.34, "PBEsol": -0.38}, "initial-state_part_in_r²SCAN_eV": 1.25, "final-state_part_in_r²SCAN_eV": -1.57}], "in_r²SCAN": {"bader_charge_without_and_with_the_hole_e": [-0.05, -1.16], "species'_gain_of_bader_electrons_with_the_hole": 0.68, "correction_for_the_hole's_images_already_included_eV": 2.79}}, {"line": "Cl 2p3/2", "atom": "Cl3", "which_is": "Cl in C2H6ClSi, bonded to Si", "atoms_like_it_with_itself": 1, "bond_lengths_ang": {"Si": [2.09]}, "height_over_the_clean_face's_outermost_heavy_atom_ang": 2.2, "binding_energy_eV": {"r²SCAN": 204.79, "HSE06": 204.74, "PBEsol": 204.79}, "shifts": [{"from": "free SiMe3Cl's Cl bonded to Si", "eV": {"r²SCAN": -0.53, "HSE06": -0.56, "PBEsol": -0.53}, "initial-state_part_in_r²SCAN_eV": 1.07, "final-state_part_in_r²SCAN_eV": -1.6}], "in_r²SCAN": {"bader_charge_without_and_with_the_hole_e": [-0.75, -0.01], "species'_gain_of_bader_electrons_with_the_hole": 0.19, "correction_for_the_hole's_images_already_included_eV": 2.97}}, {"line": "C 1s", "atom": "C4", "which_is": "C in C2H6ClSi, bonded to 3 H and Si", "atoms_like_it_with_itself": 2, "bond_lengths_ang": {"H": [1.09, 1.09, 1.09], "Si": [1.86]}, "height_over_the_clean_face's_outermost_heavy_atom_ang": 2.5, "binding_energy_eV": {"r²SCAN": 289.43, "HSE06": 289.44, "PBEsol": 289.46}, "shifts": [{"from": "the substrate's own line", "eV": {"r²SCAN": -1.52, "HSE06": -1.56, "PBEsol": -1.6}, "initial-state_part_in_r²SCAN_eV": -2.28, "final-state_part_in_r²SCAN_eV": 0.76}, {"from": "free SiMe3Cl's C bonded to 3 H and Si", "eV": {"r²SCAN": -0.72, "HSE06": -0.73, "PBEsol": -0.74}, "initial-state_part_in_r²SCAN_eV": 0.83, "final-state_part_in_r²SCAN_eV": -1.55}], "in_r²SCAN": {"bader_charge_without_and_with_the_hole_e": [-0.82, -1.41], "species'_gain_of_bader_electrons_with_the_hole": 0.18, "range_of_the_like_atoms'_initial-state_shifts_from_this_one_eV": [0.0, 0.06], "correction_for_the_hole's_images_already_included_eV": 3.01}}, {"line": "C 1s", "atom": "C5", "which_is": "surface C bonded to 3 C, and to Si of the species", "atoms_like_it_with_itself": 1, "bond_lengths_ang": {"C": [1.55, 1.56, 1.66], "species Si": [1.96]}, "height_over_the_clean_face's_outermost_heavy_atom_ang": 0.2, "binding_energy_eV": {"r²SCAN": 290.21, "HSE06": 290.33, "PBEsol": 290.36}, "shifts": [{"from": "the substrate's own line", "eV": {"r²SCAN": -0.74, "HSE06": -0.67, "PBEsol": -0.7}, "initial-state_part_in_r²SCAN_eV": -0.46, "final-state_part_in_r²SCAN_eV": -0.28}], "in_r²SCAN": {"bader_charge_without_and_with_the_hole_e": [-0.62, -1.15], "correction_for_the_hole's_images_already_included_eV": 2.66}}, {"line": "C 1s", "atom": "C6", "which_is": "surface C bonded to 3 C, and to C of the species", "atoms_like_it_with_itself": 1, "bond_lengths_ang": {"C": [1.53, 1.54, 1.66], "species C": [1.51]}, "height_over_the_clean_face's_outermost_heavy_atom_ang": 0.1, "binding_energy_eV": {"r²SCAN": 290.66, "HSE06": 290.75, "PBEsol": 290.77}, "shifts": [{"from": "the substrate's own line", "eV": {"r²SCAN": -0.29, "HSE06": -0.25, "PBEsol": -0.29}, "initial-state_part_in_r²SCAN_eV": -0.26, "final-state_part_in_r²SCAN_eV": -0.03}], "in_r²SCAN": {"bader_charge_without_and_with_the_hole_e": [0.03, -0.92], "correction_for_the_hole's_images_already_included_eV": 2.62}}], "agreement_of_the_functionals": {"shifts_whose_sign_they_agree_on": 8, "shifts_whose_sign_they_disagree_on": 0, "their_mean_span": "0.06 eV, or 8% of the shifts' mean size"}, "clean_face's_top_atoms'_binding_energies_in_r²SCAN_eV": ["C bonded to 3 C, 0.0 Å deep: 289.79", "C bonded to 4 C, 0.7 Å deep: 290.90", "C bonded to 4 C, 1.7 Å deep: 290.50", "C bonded to 4 C, 1.5 Å deep: 291.21"], "structure": {"about": "In Å, with z along the outward normal. The atoms with lines are numbered, and the rest of the species and the slab's nearest atoms follow.", "cell_ang": [[10.062, 0.0, 0.0], [0.0, 10.062, 0.0], [0.0, 0.0, 22.0]], "atoms": ["Si1 0.00 0.00 0.00", "C2 -0.03 -3.14 -0.59", "Cl3 1.64 1.28 0.19", "C4 -1.57 0.91 0.41", "C5 0.00 -0.72 -1.83", "C6 -0.01 -2.38 -1.90", "H -2.37 0.19 0.58", "H -1.40 1.46 1.35", "H -1.91 1.63 -0.33", "C 0.32 -1.06 1.51", "H -0.47 -1.77 1.74", "H 1.28 -1.57 1.49", "H 0.37 -0.33 2.32", "H 0.88 -2.97 -0.02", "H -0.90 -2.88 0.00", "H -0.09 -4.21 -0.78", "C -1.24 -2.68 -2.76", "C 1.23 -2.68 -2.75", "C 1.23 -0.36 -2.70", "C -1.24 -0.35 -2.70", "C 0.00 4.19 -2.07", "C -2.52 2.83 -2.07", "C -1.23 -1.49 -3.76", "C 1.22 -1.49 -3.76", "C 2.51 -0.84 -2.06", "C 2.50 -2.22 -2.07", "C -2.51 -2.22 -2.07", "C -2.52 -0.84 -2.06", "C -1.26 4.68 -2.74", "C -1.26 2.35 -2.76", "C 1.25 4.68 -2.74", "C -1.26 6.02 -3.54", "C 1.25 6.02 -3.54", "C -1.26 0.98 -3.53", "C 1.25 0.98 -3.53", "C 0.00 2.82 -2.08", "C 0.00 -1.49 -4.63", "C 2.51 2.84 -2.09", "C 0.00 6.02 -4.48", "C 0.00 0.98 -4.47"]}, "run_times": ["the ground state of a slab in VASP, in PBEsol and then r²SCAN, with its answer to a field (158 atoms): 475 s on 16 vCPUs (Intel Xeon).", "the ground state of a slab in VASP, in PBEsol and then r²SCAN and then HSE06 (158 atoms): 955 s on 16 vCPUs (AMD EPYC).", "a core hole of a slab in VASP, in PBEsol and then r²SCAN, 6 runs (158 atoms): 276 to 524 s each on 16 vCPUs (AMD EPYC, Intel Xeon).", "a core hole of a slab in VASP, in PBEsol and then r²SCAN and then HSE06, 6 runs (158 atoms): 550 to 1,020 s each on 16 vCPUs (Intel Xeon)."]}